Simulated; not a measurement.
{"film": "amorphous InGaZnO₄ of low density (5.53 g/cm³)", "defect": "one added O", "series": "Added O atoms in amorphous InGaZnO₄ of low density (5.53 g/cm³), from site to site", "method": "Plane-wave PAW DFT in our DFT code, at the one k-point (¼, ¼, ¼) and at the film's own fixed lattice. r²SCAN found the structures, with the middle of a smooth cutoff at 330 eV in the searches and then at 540 eV. HSE06, DD-PBE0 and HISS are single points at those structures, at 510 eV. DD-PBE0 has 1/ε∞ = 0.292 of exact exchange, by the film's calculated ε∞, and HISS is a double range-separated hybrid. An even number of electrons was relaxed without spin, and then tested for a lower magnetic state in r²SCAN, but in the hybrids only at a peroxide's saddles with a narrow gap. \"HSE06, relaxed\" is no single point, but has each structure converged again in HSE06. At each charge DFT relaxed starting structures about the site. Where a first round of those gave a form of the wanted sort, with an even number of electrons, a learned potential proposed more. The lowest form of that sort was taken, which needn't be the lowest in the cell. Where hops were searched, it then settled, step by step, into any lower minimum that it reaches with its charge kept, either over less than 0.2 eV or, if that minimum is no hop away, by a way no higher than its lowest hop. The film wasn't annealed about it. At −2 the added O is an oxide ion like the rest, and is taken to be the one that is left over when all O are matched to the perfect film's sites by the least movement. At 0 two O are bonded, as a peroxide. The first starts lay within about 3.5 Å of the chosen O, and were followed wherever they relaxed to. The charge −1, which has one hole within 4.2 Å of the added O, was searched from their forms. A single hole counts as trapped if two atoms have at least 0.45 of its spin in r²SCAN, by Hirshfeld's moments. r²SCAN tends to spread a hole, and to distort the film too little about it. It may find none where a hybrid would, and the hybrids' single points may bind one too weakly. That, or a missed form, would make the correlation energy U too low. So a hole was also relaxed in HSE06 directly, with the metals pushed back from one O near the defect, and the spin set there. It began from r²SCAN's lowest minimum, or from the form with no hole, and r²SCAN's starts may include its result. In \"HSE06, relaxed\", levels and comparisons between sites take the lower of the two forms, unless that hole went over 4.2 Å away. Where it's over 0.1 eV the lower, those comparisons leave out the other methods' values that involve this charge, as a film's means always do. They leave out those values in every method where HSE06's hole didn't stay at the defect, and r²SCAN's lies over 0.2 eV above one that spread or went elsewhere. A formation energy has the Fermi level at the same method's conduction edge, counts O from ½O₂ at rest, and has Kumagai and Oba's correction for a charge's images. A level (q/q′) is the Fermi level at which those charges' lowest forms tie. Unless they say otherwise, levels are counted from the same method's conduction edge in the perfect cell, with its atoms at rest, so a positive one is in the band. The valence edge is that cell's highest filled level, and a level under it means that the holes would rather be in the band. Two charges' forms may lie at different places, and what is calculated from both then includes the energy of that move. The edges are from a 2×2×2 mesh through Γ. Electrons that spread over more than a quarter of the atoms are the band's, and give no value. Atoms' charges and spins, lengths and harmonic wavenumbers are r²SCAN's, the last with all but the defect's own atoms held. A free energy adds the ideal gases, those atoms' modes and an O₂'s spin states, less the chosen O's three modes for each O of the film that those atoms include or replace, and no other change in the film's vibrations or edges. To see whether the glass itself had relaxed, each of r²SCAN's forms was undone and relaxed, which can miss a gain. A form one hop away wasn't, and may include one. It's the end of a hop that was recorded, and others may end lower. In, Ga and Zn count as bonded to O, F or N within 2.65, 2.35 and 2.5 Å, and to Cl within 0.35 more. Two anions are bonded within 2.1 Å, or 2.3 with Cl. A metal's count of O leaves out an added O₂. Its bond to O is broken or made if it passes that length by 0.15 Å on both sides. Coordinates are in Å from the middle of the defect's anions, or from the O that has most of a lone hole, as are a form's distances to the chosen site and to other forms. The film's change leaves out any atom that is added or taken out, with its bonds.", "film's_making": "The film is modelled by 8 cubic, periodic and stoichiometric cells of 168 atoms, with no surface and no hydrogen of their own. A learned potential cooled each from a melt, at 10 K/ps from 1,900 to 700 K, in a swollen box that it then released, which left it less dense, with wider voids. r²SCAN relaxed the cells to zero pressure, though a cube keeps a shear stress of about 1 GPa, and aged them: it put a vacancy (neutral, and +2) or a proton at each O, or a hydride beside each metal atom, relaxed, undid that and relaxed again, and kept any form that was over 0.04 eV lower with no O–O or metal–metal bond. A wider search can still find lower ones. A sputtered or ALD film isn't made so, and its structure may differ.", "known_errors": "At 30 sites of ten such defects in three compositions, r²SCAN's search was repeated with up to twice the starts and other random shakes. Of their 55 forms, 51 kept their energy within 0.05 eV. The other four differed by 0.3 to 0.5 eV (20 to 35% of r²SCAN's mean gap), two each way, so a search can miss a lower form. In cells four times as large, relaxed again in r²SCAN at the lower cutoff and with no new search, 55 formation energies moved by 0.13 eV, and 39 levels by 0.12 (root mean squares; both about 9% of that gap). Those of charged added O, of two holes and of two trapped electrons moved by up to 0.5. At the same structures, 16 r²SCAN levels differed in VASP by 0.04 eV, and 47 formation energies by 0.08 (root mean squares; 3 and 6% of that gap). From each method's conduction edge, 27 two-electron levels of added O, and of N, F or Cl in an O's place, lay on average 0.60 eV higher in r²SCAN than in the RPA with G₀W₀'s edge, and 0.42 higher in HSE06 (20 and 14% of G₀W₀'s gap). DD-PBE0's and HISS's differed from the RPA's by 2 and 4% of it (root mean squares).", "lab_check": "No energy or level of this defect in an amorphous film was compared with a measurement, so those and their trends with composition are unchecked. We found no sound measured energy of a peroxide of In, Ga or Zn. In crystals, the enthalpies of making Li₂O₂, SrO₂ and BaO₂ from their metals' oxides and O₂ were compared with measured ones, at 298 K and with r²SCAN's harmonic modes. HSE06's were too high by 0.29 eV for each added O (a root mean square; 49% of their size), which misses our bar of 0.2 eV, DD-PBE0's by 49%, HISS's by 41% and r²SCAN's by 27%. HSE06's changes between metals were off by 17% of the measured changes, within our bar of 50%. HSE06's gap of amorphous InGaZnO₄ is 21% under measured ones, and DD-PBE0's and HISS's are 8 to 9% over.", "cell": {"atoms": "In24 Ga24 Zn24 O96", "side_Å": 13.16, "film's_density_g/cm³": 5.53}, "site": "cell 4, site 130, an O that was chosen at random, apart from its cell's others", "cell's_gap_eV": {"r²SCAN": 1.46, "HSE06": 2.6, "DD-PBE0": 3.71, "HISS": 3.5, "HSE06, relaxed": 2.68}, "calculated_static_permittivity_in_the_correction": 11.0, "charges": [{"charge": "0", "starting_structures": "45", "it_is": "a peroxide ion", "bonds": ["O–O at 1.474 Å"], "its_anions": [{"atom": "O", "its_metals_(and_how_many_O_each_has)": "Ga at 1.91 Å (4 O), Zn at 2.02 Å (4 O)", "Bader_charge_e": -0.72}, {"atom": "O", "its_metals_(and_how_many_O_each_has)": "Zn at 1.90 Å (3 O), In at 2.20 Å (5 O)", "Bader_charge_e": -0.68}], "from_the_chosen_site_Å": 3.22, "film's_change": {"furthest_move": "O by 0.76 Å", "move_over_0.5_Å": "1 O", "bonds_broken": "2 In–O and 1 Zn–O", "bonds_made": "1 In–O"}, "atoms_within_3.5_Å_xyz": "O -0.47 0.47 0.33; O 0.47 -0.47 -0.33; Zn 0.20 -2.19 0.43; Zn -0.92 1.64 -1.26; Ga -0.23 0.80 2.20; In 2.23 0.77 -0.78; O 0.71 -0.74 2.58; O 0.99 2.23 -1.58; O -1.84 0.55 -2.48; O -1.20 3.07 -0.05; O 3.20 -0.16 0.86; O -1.86 1.45 2.48; O -2.54 -2.34 -0.42", "its_own_atoms'_wavenumbers_cm⁻¹": [902, 552, 522, 304, 250, 186], "formation_energy_eV": {"r²SCAN": 0.97, "HSE06": 1.13, "DD-PBE0": 1.12, "HISS": 1.03, "HSE06, relaxed": 1.12}, "to_add_for_a_free_energy_eV": {"against": "0.2 bar of O₂"}}, {"charge": "−1", "starting_structures": "10, of which 8 trapped their charge on other atoms", "its_anions": [{"atom": "O", "its_metals_(and_how_many_O_each_has)": "Ga at 1.96 Å (5 O), In at 2.05 Å (4 O), In at 2.14 Å (6 O)", "Bader_charge_e": -1.22, "spin": 0.16}], "atoms_with_at_least_0.1_of_the_hole's_spin": [{"atom": "O", "its_metals_(and_how_many_O_each_has)": "In at 2.13 Å (5 O), In at 2.15 Å (6 O)", "Bader_charge_e": -0.86, "spin": 0.72, "is_the_defect's_own_atom": false}, {"atom": "O", "its_metals_(and_how_many_O_each_has)": "Ga at 1.96 Å (5 O), In at 2.05 Å (4 O), In at 2.14 Å (6 O)", "Bader_charge_e": -1.22, "spin": 0.16, "from_the_first_Å": 2.56, "is_the_defect's_own_atom": true}], "from_the_chosen_site_Å": 3.87, "film's_change": {"furthest_move": "In by 1.41 Å", "move_over_0.5_Å": "1 In, 2 Zn and 1 O", "bonds_broken": "2 In–O and 2 Zn–O", "bonds_made": "2 Zn–O"}, "atoms_within_3.5_Å_xyz": "O 0.00 0.00 0.00; Ga 1.02 1.32 -1.02; In 0.41 -1.91 0.63; In -0.94 1.45 1.26; O -2.25 -0.26 1.19; O 0.86 2.45 0.60; O -0.38 1.77 -2.21; O 2.51 0.29 -1.42; O 2.39 -2.02 0.21; O -0.50 0.64 3.18; O -0.98 -3.27 -0.11; O -2.11 2.69 0.00; O -2.76 -1.19 -1.78", "formation_energy_eV": {"r²SCAN": 0.12, "HSE06": 0.32, "DD-PBE0": -0.11, "HISS": 0.02, "HSE06, relaxed": 0.26}, "of_which_the_images'_correction_in_r²SCAN_eV": 0.08, "the_hole_as_it_relaxed_in_HSE06_directly,_with_that_method's_lengths_and_spins": {"its_anions": [{"atom": "O", "its_metals_(and_how_many_O_each_has)": "Ga at 1.94 Å (5 O), In at 2.04 Å (4 O), In at 2.12 Å (6 O)", "spin": 0.09}], "atoms_with_at_least_0.1_of_the_hole's_spin": [{"atom": "O", "its_metals_(and_how_many_O_each_has)": "In at 2.13 Å (5 O), In at 2.17 Å (6 O)", "spin": 0.83, "is_the_defect's_own_atom": false}], "from_the_chosen_site_Å": 3.87, "from_the_other_charges'_forms_Å": {"0": 5.4, "−2": 0.2}, "film's_change": {"furthest_move": "In by 1.45 Å", "move_over_0.5_Å": "1 In, 2 Zn and 1 O", "bonds_broken": "2 In–O and 3 Zn–O", "bonds_made": "2 Zn–O"}, "formation_energy_eV": {"HSE06, relaxed": 0.26}}}, {"charge": "−2", "starting_structures": "39", "it_is": "an oxide ion", "its_anions": [{"atom": "O", "its_metals_(and_how_many_O_each_has)": "Ga at 1.90 Å (5 O), In at 2.03 Å (4 O), In at 2.11 Å (6 O)", "Bader_charge_e": -1.3}], "from_the_chosen_site_Å": 3.86, "film's_change": {"furthest_move": "In by 1.40 Å", "move_over_0.5_Å": "1 In, 3 Zn and 1 O", "bonds_broken": "2 In–O and 3 Zn–O", "bonds_made": "2 Zn–O"}, "atoms_within_3.5_Å_xyz": "O 0.00 0.00 0.00; Ga 0.97 1.33 -0.93; In 0.32 -1.90 0.66; In -1.07 1.30 1.27; O 0.71 2.47 0.69; O -0.45 1.80 -2.13; O 2.50 0.35 -1.31; O -2.40 -0.27 1.63; O 2.32 -2.01 0.28; O -0.49 0.73 3.25; O -2.82 -1.09 -1.60; O -1.10 -3.26 -0.02; Ga 2.77 -1.46 -1.47; O -2.24 2.64 0.08", "its_own_atoms'_wavenumbers_cm⁻¹": [656, 494, 244], "formation_energy_eV": {"r²SCAN": -1.18, "HSE06": -1.31, "DD-PBE0": -2.2, "HISS": -1.98, "HSE06, relaxed": -1.39}, "of_which_the_images'_correction_in_r²SCAN_eV": 0.39, "to_add_for_a_free_energy_eV": {"against": "0.2 bar of O₂", "100 °C": 0.39}}], "between_the_charges'_forms_in_r²SCAN_Å": {"0 and −1": 5.4, "0 and −2": 5.3, "−1 and −2": 0.2}, "levels_from_the_conduction_edge_eV": {"(0/−2)": {"r²SCAN": -1.07, "HSE06": -1.22, "DD-PBE0": -1.66, "HISS": -1.5, "HSE06, relaxed": -1.25}, "(0/−1)": {"r²SCAN": -0.85, "HSE06": -0.81, "DD-PBE0": -1.23, "HISS": -1.01, "HSE06, relaxed": -0.85}, "(−1/−2)": {"r²SCAN": -1.3, "HSE06": -1.63, "DD-PBE0": -2.09, "HISS": -2.0, "HSE06, relaxed": -1.65}}, "those_levels_over_the_valence_edge_eV": {"(0/−2)": {"r²SCAN": 0.38, "HSE06": 1.38, "DD-PBE0": 2.06, "HISS": 1.99, "HSE06, relaxed": 1.42}, "(0/−1)": {"r²SCAN": 0.61, "HSE06": 1.79, "DD-PBE0": 2.48, "HISS": 2.49, "HSE06, relaxed": 1.83}, "(−1/−2)": {"r²SCAN": 0.16, "HSE06": 0.98, "DD-PBE0": 1.63, "HISS": 1.5, "HSE06, relaxed": 1.02}}, "correlation_energy_U,_the_second_electron's_level_less_the_first's_eV": {"r²SCAN": -0.45, "HSE06": -0.82, "DD-PBE0": -0.86, "HISS": -1.0, "HSE06, relaxed": -0.8}, "stablest_of_these_charges_at_the_conduction_edge,_before_any_hop": {"r²SCAN": "−2", "HSE06": "−2", "DD-PBE0": "−2", "HISS": "−2", "HSE06, relaxed": "−2"}, "those_methods_agree_on_it": true, "notes": ["At charge −1, the film doesn't go back once the defect is undone, but in r²SCAN stays 0.91 eV over where it began.", "At charge −1, r²SCAN's search also reached a form that is 0.29 eV lower, but isn't counted, as it traps its charge on other atoms."], "note_on_the_runs": "A run of rough relaxations has up to four, with the time of all and the steps of the longest.", "run_times": ["rough r²SCAN relaxations of a search, in our DFT code, 37 runs (168 to 169 atoms): 170 to 1,391 s each on 4 vCPUs (AMD EPYC, Intel Xeon).", "relaxations with a learned potential, and not DFT, 2 runs (169 atoms): 6 to 8 s each on one shared H100.", "r²SCAN relaxation and single point, in our DFT code, 6 runs (168 to 169 atoms): 205 to 578 s each on 8 vCPUs (AMD EPYC, Intel Xeon).", "single points in HSE06, DD-PBE0, HISS, with the search for lower states, in our DFT code, 4 runs (169 atoms): 44 to 126 s each on one H100.", "HSE06 relaxation and single point, in our DFT code, 5 runs (169 atoms): 25 to 78 s each on one H100.", "r²SCAN force constants by finite differences, in our DFT code, 3 runs (168 to 169 atoms): 325 to 495 s each on 8 vCPUs (AMD EPYC, Intel Xeon).", "the molecule O₂ in each method, in our DFT code (2 atoms): 229 s on 8 vCPUs (AMD EPYC).", "rough r²SCAN relaxations of a search, in our DFT code (168 atoms): 70 s on 8 vCPUs (AMD EPYC).", "single points in HSE06, DD-PBE0, HISS, with the search for lower states, in our DFT code (168 atoms): 48 s on one H200.", "HSE06 relaxation and single point, in our DFT code (168 atoms): 26 s on one H200.", "single points in r²SCAN, HSE06, DD-PBE0, HISS, with the search for lower states, in our DFT code (168 atoms): 142 s on one H200.", "single points in HSE06, with the search for lower states, in our DFT code (168 atoms): 42 s on one H200."]}